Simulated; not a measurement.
{"formula": "RbVO2(IO3)2", "space_group": "P-1", "property": "phonon spectrum", "method": {"name": "harmonic phonons by finite displacements in r²SCAN", "program": "The DFT code for the forces and phonopy 4.13 for the dynamical matrices, with our own scripts for the force constants, their interpolation and the sums", "known_error": "In our tests of r²SCAN on insulators without moments, the highest optical frequency at Γ, without any longitudinal shift, was typically 1.3% from the measured one (91 crystals) and the entropy at 298 K 1.2% (62), with nine in ten within about 6 and 4%, but one soft polar mode was 30% too low. Those tests had phonopy's usual interpolation, and not this one, which hasn't been tested against measurement. It's least sure for the softest sound waves, which it can make too stiff or too soft, and so for the displacements, above all in layers, chains or molecules."}, "notes": ["The force constants are from frozen waves at 8 distinct wavevectors, on a superlattice that is at least 10 Å across. One further wave was calculated apart, and the interpolation doesn't use it.", "The LO–TO splitting is from Born charges and ε∞ found by perturbation theory with r²SCAN.", "The optical frequencies at Γ are without the shift of the longitudinal modes.", "The sums over the modes are given whether or not the crystal survives to each temperature, and leave out anharmonicity and thermal expansion.", "An instability between the calculated wavevectors could be missed, as could a weak one to a uniform strain.", "The Debye temperature is that of a Debye spectrum with the same mean frequency, and can lie far from the usual one, which rests on the sound waves.", "Wavevectors q are in the reciprocal axes of the conventional cell.", "The values leave out spin–orbit coupling.", "The remaining notes are on the crystal's structure and ground state.", "In a chromate or an alkali metal's vanadate, the gap in r²SCAN can be too wide, as four were by 15 to 23% in our tests."], "structure": {"cell": {"a": 5.257, "b": 8.072, "c": 9.783, "alpha": 71.81, "beta": 91.01, "gamma": 88.88}, "sites": [["Rb", "2i", 0.2375, 0.3059, 0.4163], ["V", "2i", 0.2641, 0.8658, 0.8025], ["I", "2i", 0.1781, 0.3523, 0.9413], ["I", "2i", 0.2439, 0.8685, 0.2673], ["O", "2i", 0.0131, 0.0289, 0.6595], ["O", "2i", 0.0688, 0.1745, 0.1006], ["O", "2i", 0.1279, 0.5369, 0.1133], ["O", "2i", 0.1774, 0.2353, 0.8097], ["O", "2i", 0.2782, 0.6718, 0.4137], ["O", "2i", 0.304, 0.684, 0.7661], ["O", "2i", 0.424, 0.85, 0.9509], ["O", "2i", 0.5016, 0.0103, 0.671]], "relaxed_in": "r²SCAN", "starting_structure": "a measured one from the Crystallography Open Database"}, "values": {"has_imaginary_modes": false, "highest_frequency_cm-1": 983, "optical_frequencies_at_gamma_cm-1": [49, 56, 57, 62, 67, 67, 68, 77, 81, 83, 85, 90, 92, 100, 107, 110, 117, 123, 143, 148, 151, 175, 177, 187, 189, 206, 214, 216, 219, 226, 234, 245, 250, 260, 261, 280, 294, 320, 329, 336, 340, 362, 362, 372, 394, 395, 406, 439, 439, 463, 468, 517, 542, 632, 635, 687, 703, 720, 735, 750, 768, 778, 782, 848, 855, 925, 928, 962, 963], "highest_longitudinal_frequency_at_gamma_cm-1": 983, "frequencies_at_zone_boundary_cm-1": {"q = (0, 0, 1/2)": [23, 28, 39, 42, 42, 58, 61, 64, 69, 71, 74, 80, 82, 88, 92, 98, 101, 109, 110, 120, 123, 142, 147, 150, 175, 179, 186, 190, 206, 214, 217, 220, 223, 234, 248, 250, 262, 263, 281, 298, 319, 329, 335, 340, 360, 364, 374, 396, 397, 406, 437, 442, 463, 468, 540, 543, 631, 639, 686, 707, 723, 735, 750, 770, 779, 792, 855, 855, 927, 944, 962, 963], "q = (1/2, 1/2, 1/2)": [30, 42, 44, 56, 59, 63, 66, 68, 71, 76, 79, 80, 84, 87, 94, 99, 102, 111, 116, 125, 128, 155, 160, 161, 182, 185, 200, 206, 206, 227, 228, 232, 237, 238, 248, 252, 271, 278, 294, 298, 302, 308, 336, 346, 356, 375, 380, 390, 402, 405, 448, 448, 484, 492, 509, 513, 654, 669, 705, 721, 727, 734, 738, 756, 766, 797, 850, 851, 908, 943, 957, 963], "q = (0, 1/2, 1/2)": [32, 35, 38, 40, 44, 55, 60, 60, 64, 68, 75, 78, 83, 84, 86, 96, 100, 111, 120, 125, 131, 132, 154, 158, 177, 179, 184, 187, 207, 215, 218, 222, 223, 243, 244, 250, 258, 260, 275, 299, 330, 332, 337, 355, 359, 362, 375, 389, 400, 412, 438, 441, 464, 466, 522, 538, 629, 644, 693, 695, 734, 748, 757, 766, 779, 788, 849, 862, 914, 941, 969, 980], "q = (1/2, 1/2, 0)": [33, 44, 50, 56, 58, 61, 65, 68, 69, 75, 77, 80, 84, 94, 95, 100, 102, 112, 113, 124, 128, 153, 159, 162, 181, 184, 199, 207, 212, 224, 228, 231, 238, 241, 248, 249, 272, 280, 295, 298, 301, 307, 334, 346, 356, 375, 377, 395, 401, 405, 448, 449, 488, 489, 504, 518, 653, 669, 708, 719, 730, 733, 738, 757, 764, 797, 849, 852, 909, 941, 957, 964], "q = (0, 1/2, 0)": [34, 35, 37, 39, 47, 58, 60, 63, 66, 71, 73, 77, 79, 82, 87, 94, 97, 111, 120, 126, 128, 134, 154, 158, 176, 181, 185, 186, 206, 213, 217, 223, 224, 238, 250, 252, 259, 261, 274, 302, 329, 331, 339, 354, 360, 368, 372, 390, 398, 410, 439, 441, 464, 466, 522, 538, 631, 643, 692, 697, 740, 749, 754, 773, 779, 785, 851, 860, 910, 942, 972, 975], "q = (1/2, 0, 1/2)": [43, 48, 52, 52, 57, 59, 64, 70, 73, 77, 77, 78, 80, 90, 93, 99, 103, 110, 117, 126, 131, 141, 162, 168, 186, 191, 197, 204, 209, 219, 227, 230, 233, 240, 247, 258, 271, 289, 294, 297, 303, 313, 334, 348, 360, 374, 379, 388, 398, 405, 447, 453, 485, 495, 507, 514, 655, 676, 699, 709, 732, 734, 753, 754, 761, 798, 848, 851, 924, 926, 956, 962], "q = (1/2, 0, 0)": [43, 46, 50, 53, 58, 66, 66, 68, 69, 71, 72, 81, 87, 92, 93, 101, 101, 106, 115, 124, 133, 141, 163, 168, 186, 192, 199, 207, 209, 219, 226, 227, 231, 241, 249, 258, 270, 290, 294, 297, 300, 316, 334, 350, 360, 373, 379, 390, 397, 405, 446, 452, 488, 491, 504, 516, 655, 679, 702, 709, 729, 736, 748, 755, 762, 800, 849, 850, 923, 927, 956, 962]}, "dispersion_cm-1": {"(ζ, 0, 0)": {"ζ = 0": [0, 0, 0, 49, 56, 57, 62, 67, 68, 71, 77, 81, 83, 85, 90, 92, 101, 107, 110, 117, 123, 143, 148, 151, 175, 178, 187, 189, 214, 214, 216, 220, 226, 235, 249, 250, 261, 280, 280, 300, 323, 329, 340, 351, 362, 369, 374, 395, 396, 406, 439, 447, 463, 482, 517, 542, 632, 682, 687, 703, 735, 741, 750, 768, 778, 799, 850, 855, 925, 936, 963, 965], "ζ = 1/4*": [25, 33, 46, 55, 58, 61, 64, 67, 70, 73, 78, 82, 86, 89, 93, 97, 106, 107, 112, 121, 125, 143, 155, 162, 182, 187, 192, 200, 209, 213, 218, 228, 230, 235, 245, 254, 267, 274, 287, 297, 319, 328, 337, 350, 361, 370, 374, 392, 396, 405, 447, 451, 471, 484, 511, 532, 646, 681, 692, 705, 732, 743, 750, 758, 770, 800, 849, 853, 923, 932, 960, 963], "ζ = 1/2": [43, 46, 50, 53, 58, 66, 66, 68, 69, 71, 72, 81, 87, 92, 93, 101, 101, 106, 115, 124, 133, 141, 163, 168, 186, 192, 199, 207, 209, 219, 226, 227, 231, 241, 249, 258, 270, 290, 294, 297, 300, 316, 334, 350, 360, 373, 379, 390, 397, 405, 446, 452, 488, 491, 504, 516, 655, 679, 702, 709, 729, 736, 748, 755, 762, 800, 849, 850, 923, 927, 956, 962]}, "(0, ζ, 0)": {"ζ = 0": [0, 0, 0, 49, 56, 59, 62, 67, 67, 68, 77, 83, 85, 89, 92, 94, 103, 107, 110, 122, 123, 143, 150, 151, 175, 178, 187, 190, 208, 214, 216, 222, 226, 234, 250, 252, 261, 272, 280, 298, 326, 329, 340, 348, 362, 369, 375, 395, 395, 406, 439, 442, 463, 468, 522, 542, 632, 643, 687, 709, 735, 750, 750, 778, 779, 784, 855, 860, 925, 929, 963, 982], "ζ = 1/4*": [18, 21, 33, 47, 55, 58, 59, 63, 68, 69, 74, 76, 84, 86, 90, 92, 101, 111, 115, 124, 126, 139, 151, 155, 176, 180, 186, 188, 207, 214, 216, 223, 225, 237, 247, 255, 258, 269, 275, 301, 328, 330, 339, 351, 361, 369, 373, 391, 397, 408, 439, 441, 463, 467, 522, 540, 632, 643, 688, 703, 738, 749, 751, 776, 780, 784, 853, 860, 916, 938, 966, 980], "ζ = 1/2": [34, 35, 37, 39, 47, 58, 60, 63, 66, 71, 73, 77, 79, 82, 87, 94, 97, 111, 120, 126, 128, 134, 154, 158, 176, 181, 185, 186, 206, 213, 217, 223, 224, 238, 250, 252, 259, 261, 274, 302, 329, 331, 339, 354, 360, 368, 372, 390, 398, 410, 439, 441, 464, 466, 522, 538, 631, 643, 692, 697, 740, 749, 754, 773, 779, 785, 851, 860, 910, 942, 972, 975]}, "(0, 0, ζ)": {"ζ = 0": [0, 0, 0, 49, 56, 60, 62, 67, 67, 68, 77, 81, 83, 87, 92, 100, 101, 107, 112, 119, 123, 143, 148, 151, 175, 177, 187, 189, 206, 214, 216, 219, 226, 234, 249, 250, 260, 261, 280, 298, 321, 329, 336, 340, 362, 362, 374, 395, 398, 406, 439, 440, 463, 468, 541, 542, 632, 638, 687, 706, 723, 735, 750, 772, 778, 792, 855, 855, 925, 945, 963, 963], "ζ = 1/4*": [15, 16, 26, 46, 50, 59, 63, 66, 67, 74, 75, 76, 83, 88, 92, 99, 101, 107, 112, 119, 123, 143, 148, 151, 175, 178, 187, 189, 206, 214, 217, 220, 224, 234, 248, 250, 262, 262, 280, 298, 320, 329, 336, 340, 360, 364, 374, 395, 398, 406, 438, 442, 463, 468, 540, 543, 631, 639, 686, 707, 723, 735, 750, 771, 779, 792, 855, 855, 926, 945, 963, 963], "ζ = 1/2": [23, 28, 39, 42, 42, 58, 61, 64, 69, 71, 74, 80, 82, 88, 92, 98, 101, 109, 110, 120, 123, 142, 147, 150, 175, 179, 186, 190, 206, 214, 217, 220, 223, 234, 248, 250, 262, 263, 281, 298, 319, 329, 335, 340, 360, 364, 374, 396, 397, 406, 437, 442, 463, 468, 540, 543, 631, 639, 686, 707, 723, 735, 750, 770, 779, 792, 855, 855, 927, 944, 962, 963]}}, "density_of_states": {"bin_width_cm-1": 50, "percent_of_modes": [5, 18, 8, 8, 10, 7, 5, 7, 3, 4, 3, 0, 1, 3, 5, 5, 1, 2, 3, 3]}, "mean_frequency_cm-1": 348, "mean_frequency_by_element_cm-1": {"Rb": 71, "V": 376, "I": 190, "O": 419}, "debye_temperature_of_the_mean_frequency_K": 668, "widest_gap_cm-1": 86, "branch_groups": [{"branches": 50, "range_cm-1": [0, 412], "kinetic_energy_percent": {"O": 58, "I": 21, "Rb": 12}}, {"branches": 2, "range_cm-1": [437, 454], "kinetic_energy_percent": {"O": 91}}, {"branches": 2, "range_cm-1": [463, 495], "kinetic_energy_percent": {"O": 81, "V": 15}}, {"branches": 2, "range_cm-1": [504, 543], "kinetic_energy_percent": {"O": 80, "V": 12}}, {"branches": 10, "range_cm-1": [629, 800], "kinetic_energy_percent": {"O": 90}}, {"branches": 2, "range_cm-1": [848, 863], "kinetic_energy_percent": {"O": 89, "I": 11}}, {"branches": 4, "range_cm-1": [908, 983], "kinetic_energy_percent": {"O": 75, "V": 25}}], "zero_point_energy_meV_per_atom": 64.8, "vibrational_free_energy_meV_per_atom": {"50 K": 64, "100 K": 61, "200 K": 47, "298 K": 25, "600 K": -78, "1000 K": -270}, "vibrational_entropy_J_per_K_mol_atoms": {"50 K": 3.5, "100 K": 8.8, "200 K": 17.9, "298 K": 24.9, "600 K": 39.7, "1000 K": 51.8}, "isochoric_heat_capacity_J_per_K_mol_atoms": {"50 K": 5.5, "100 K": 10.2, "200 K": 15.9, "298 K": 19.1, "600 K": 22.9, "1000 K": 24.1}, "isochoric_specific_heat_at_298_K_J_per_g_K": 0.442, "mean_on_site_force_constant_N_per_m": {"Rb": 28, "V": 680, "I": 583, "O": 232}, "rms_displacement_along_one_axis_at_298_K_Å": {"Rb": 0.151, "V": 0.11, "I": 0.11, "O": 0.14}, "rms_displacement_along_one_axis_at_0_K_Å": {"Rb": 0.055, "V": 0.044, "I": 0.038, "O": 0.067}, "rms_displacement_by_axis_at_298_K_Å": {"Rb": {"a": 0.151, "b": 0.155, "c": 0.155}, "V": {"a": 0.09, "b": 0.115, "c": 0.126}, "I": {"a": 0.104, "b": 0.114, "c": 0.116}, "O": {"a": 0.129, "b": 0.146, "c": 0.149}}}, "ground_state": {"method": "r²SCAN", "program": "dft", "energy_above_hull_meV_per_atom": 0, "magnetic_order": "none"}, "notes_on_the_results": {"notes": ["For the interpolation, each force constant, apart from the dipoles' part, which is summed by Ewald's method, is shared among its pair's periodic images, with weights that fall as the seventh power of their distance, and the shares are then adjusted to meet Born and Huang's conditions of rotational invariance and zero stress. That leaves the modes at the superlattice's own wavevectors as they were calculated.", "Calculated apart, the lowest mode is 19 cm⁻¹ at q = (0, 1/5, −1/5), where the interpolation gives 19.", "The zone's boundary is listed only where a wave doubles the cell. The softest mode there has 55% of its kinetic energy on I, 26% on O and 11% on V, and moves the atoms mostly along b.", "The dispersion's lines are in the reciprocal axes of the conventional cell, and run from Γ up to the wave that doubles the primitive cell. A point with * is interpolated, which is least sure for the lowest branches, and can make a real mode imaginary, or an imaginary one real. At ζ = 0 the longitudinal modes have their shift for that direction."]}, "run_times": {"this_property": ["r²SCAN single point, 371 runs: from 8 s (24 atoms, 64 k-points) to 2.4 min (120 atoms, 10 k-points) on 16 vCPUs, summing to 4.8 h.", "r²SCAN DFPT permittivity and Born charges with their ground state (24 atoms, 30 k-points, further k-points of its own for the field's response): 30 s on 16 vCPUs (Intel Xeon).", "phonopy, phonon spectrum and thermal properties from given force constants (24 atoms): 11 s on 4 vCPUs (AMD EPYC).", "phonopy, phonon spectrum and thermal properties from given force constants (24 atoms): 95 s on 1 vCPU (Intel Xeon).", "phonopy, phonon density of states from given force constants (24 atoms): 28 s on 1 vCPU (Intel Xeon).", "phonopy, phonon dispersion from given force constants (24 atoms): 1 s on 1 vCPU (Intel Xeon).", "Together these used 76 vCPU-hours."]}}